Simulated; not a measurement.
{"formula": "CoAuO2", "space_group": "R-3m", "property": "phonon spectrum", "method": {"name": "harmonic phonons by finite displacements in r²SCAN+U", "program": "The DFT code for the forces and phonopy 4.13 for the interpolation, with our own scripts for the force constants and sums", "known_error": "In our tests of r²SCAN on insulators without moments, the highest optical frequency at Γ, without any longitudinal shift, was typically 1.3% from the measured one (91 crystals) and the entropy at 298 K 1.2% (62), with nine in ten within about 6 and 4%, but one soft polar mode was 30% too low."}, "notes": ["The force constants are from frozen waves at 8 distinct wavevectors, on a superlattice that is at least 11 Å across.", "The LO–TO splitting is from Born charges and ε∞ found by perturbation theory with r²SCAN+U.", "The optical frequencies at Γ are without the shift of the longitudinal modes.", "The sums over the modes are given whether or not the crystal survives to each temperature, and leave out anharmonicity and thermal expansion.", "An instability between the calculated wavevectors could be missed, as could a weak one to a uniform strain.", "The Debye temperature is that of a Debye spectrum with the same mean frequency, and can lie far from the usual one, which rests on the sound waves.", "The dispersion's lines are in the reciprocal axes of the conventional cell, and run from Γ up to the wave that doubles the primitive cell. A point with * is interpolated, which is least sure for the lowest branches, and can make a real mode imaginary. At ζ = 0 the longitudinal modes have their shift for that direction.", "Wavevectors q are in the reciprocal axes of the conventional cell.", "The values leave out spin–orbit coupling.", "The remaining notes are on the crystal's structure and ground state.", "In a compound of low-spin Fe, Co or Ni without moments, the gap in r²SCAN+U can be too wide as well as too narrow.", "With spin–orbit coupling a gap in r²SCAN+U is usually too narrow, so it needn't be nearer the real one than the gap without."], "values": {"has_imaginary_modes": false, "highest_frequency_cm-1": 699, "optical_frequencies_at_gamma_cm-1": [115, 115, 283, 507, 507, 603, 603, 652, 682], "highest_longitudinal_frequency_at_gamma_cm-1": 699, "frequencies_at_zone_boundary_cm-1": {"q = (0, 0, 3/2)": [58, 58, 65, 65, 147, 227, 526, 526, 587, 587, 673, 685], "q = (1/2, 0, 1/2)": [90, 127, 149, 284, 297, 420, 506, 532, 546, 548, 616, 626], "q = (0, 1/2, 1)": [90, 127, 148, 287, 312, 423, 484, 502, 550, 568, 593, 665]}, "dispersion_cm-1": {"(ζ, 0, 0)": {"ζ = 0": [0, 0, 0, 115, 116, 283, 507, 507, 603, 644, 652, 682], "ζ = 3/8*": [85, 112, 139, 258, 292, 377, 510, 512, 554, 576, 626, 637], "ζ = 3/4": [77, 104, 125, 183, 243, 279, 523, 536, 553, 600, 627, 671], "ζ = 9/8*": [59, 73, 112, 119, 158, 243, 522, 525, 582, 608, 652, 683], "ζ = 3/2": [90, 127, 148, 287, 312, 423, 484, 502, 550, 568, 593, 665]}, "(ζ, ζ, 0)": {"ζ = 0": [0, 0, 0, 115, 116, 283, 507, 507, 603, 644, 652, 682], "ζ = 1/6*": [78, 90, 120, 226, 278, 307, 505, 528, 562, 601, 639, 640], "ζ = 1/4": [102, 120, 136, 293, 314, 390, 486, 541, 550, 576, 613, 617], "ζ = 1/3*": [124, 126, 129, 302, 381, 382, 470, 545, 552, 570, 588, 622], "ζ = 1/2": [90, 127, 148, 287, 312, 423, 484, 502, 550, 568, 593, 665]}, "(0, 0, ζ)": {"ζ = 0": [0, 0, 0, 115, 115, 289, 507, 507, 603, 603, 652, 699], "ζ = 3/8*": [13, 13, 46, 111, 111, 282, 509, 509, 601, 601, 654, 698], "ζ = 3/4*": [28, 28, 90, 98, 98, 265, 515, 515, 596, 596, 661, 694], "ζ = 9/8*": [44, 44, 81, 81, 128, 241, 522, 522, 590, 590, 669, 689], "ζ = 3/2": [58, 58, 65, 65, 147, 227, 526, 526, 587, 587, 673, 685]}}, "density_of_states": {"bin_width_cm-1": 40, "percent_of_modes": [0, 4, 11, 12, 1, 2, 6, 7, 2, 3, 2, 1, 9, 14, 11, 9, 7, 1]}, "mean_frequency_cm-1": 385, "mean_frequency_by_element_cm-1": {"Co": 347, "Au": 118, "O": 538}, "debye_temperature_of_the_mean_frequency_K": 740, "widest_gap_cm-1": 47, "branch_groups": [{"branches": 6, "range_cm-1": [0, 423], "kinetic_energy_percent": {"Au": 50, "Co": 39, "O": 11}}, {"branches": 6, "range_cm-1": [470, 699], "kinetic_energy_percent": {"O": 89, "Co": 11}}], "zero_point_energy_meV_per_atom": 71.7, "vibrational_free_energy_meV_per_atom": {"50 K": 71, "100 K": 70, "200 K": 61, "298 K": 45, "600 K": -39, "1000 K": -204}, "vibrational_entropy_J_per_K_mol_atoms": {"50 K": 1.6, "100 K": 5.1, "200 K": 12.3, "298 K": 18.7, "600 K": 33.4, "1000 K": 45.4}, "isochoric_heat_capacity_J_per_K_mol_atoms": {"50 K": 3.3, "100 K": 7.3, "200 K": 13.9, "298 K": 18.2, "600 K": 22.9, "1000 K": 24.1}, "isochoric_specific_heat_at_298_K_J_per_g_K": 0.253, "mean_on_site_force_constant_N_per_m": {"Co": 483, "Au": 204, "O": 286}, "rms_displacement_along_one_axis_at_298_K_Å": {"Co": 0.052, "Au": 0.064, "O": 0.063}, "rms_displacement_along_one_axis_at_0_K_Å": {"Co": 0.032, "Au": 0.029, "O": 0.047}, "rms_displacement_by_axis_at_298_K_Å": {"Co": {"c": 0.054, "perpendicular to c": 0.051}, "Au": {"c": 0.059, "perpendicular to c": 0.067}, "O": {"c": 0.063, "perpendicular to c": 0.063}}}, "structure": {"cell": {"a": 2.891, "c": 18.217}, "sites": [["Co", "3a", 0, 0, 0], ["Au", "3b", 0, 0, 0.5], ["O", "6c", 0, 0, 0.3855]], "relaxed_in": "r²SCAN+U (U = 2.3 eV on Co)", "starting_structure": "a calculated one from the Materials Project"}, "ground_state": {"method": "r²SCAN+U", "program": "dft", "energy_above_hull_meV_per_atom": 0, "magnetic_order": "none"}, "notes_on_the_results": {"notes": ["The zone's boundary is listed only where a wave doubles the cell. The softest mode there has 67% of its kinetic energy on Co and 33% on O, and moves the atoms mostly perpendicular to c."]}, "run_times": {"this_property": ["r²SCAN+U single point, 7 runs (4 atoms, 1,600 k-points): 14 to 39 s each on 4 vCPUs (AMD EPYC), summing to 3.6 min.", "r²SCAN+U single point, 27 runs: from 18 s (8 atoms, 800 k-points) to 48 s (16 atoms, 400 k-points) on 16 vCPUs (AMD EPYC), summing to 15 min.", "r²SCAN+U DFPT permittivity and Born charges with their ground state (4 atoms, 432 k-points, 1,176-point k-mesh for the field's response in a reduced basis, 3,200-point k-mesh for the sum of the electric susceptibility): 3.5 min on 4 vCPUs (AMD EPYC).", "phonopy, phonon spectrum and thermal properties from given force constants (4 atoms): 3 s on 4 vCPUs (AMD EPYC).", "phonopy, phonon density of states from given force constants (4 atoms): 2 s on 4 vCPUs (AMD EPYC).", "phonopy, phonon dispersion from given force constants (4 atoms): 2 s on 4 vCPUs (AMD EPYC).", "Together these used 4.3 vCPU-hours."]}}